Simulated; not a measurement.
{"formula": "Tl2CuCoF6", "space_group": "I4/mmm", "property": "Bader charges", "method": {"name": "r²SCAN+U (U = 2.3 eV on Co), with Bader's analysis of the density", "program": "our DFT code", "known_error": "In our tests on over 100 crystals, our DFT code's and VASP's mean charges of an element differed by 0.01 e in the median, and by about 0.3 e at most, in perchlorates, where our DFT code's match a calculation with all the electrons."}, "notes": ["A Bader charge is not an oxidation state: in a salt it's usually smaller, and in an alloy it also counts how the atoms share the space.", "Our own script averages the atoms' charges, and gives any maximum of the density on a bond between two like atoms of a non-metal or metalloid to those atoms.", "The values leave out spin–orbit coupling.", "The remaining notes are on the crystal's structure and ground state.", "r²SCAN+U can choose the wrong magnetic order, or give one to a crystal that really has none."], "caution": "The crystal's structure or ground state is in some doubt; see the notes after the results.", "structure": {"cell": {"a": 5.919, "c": 8.025}, "sites": [["Tl", "4d", 0, 0.5, 0.25], ["Cu", "2a", 0, 0, 0], ["Co", "2b", 0, 0, 0.5], ["F", "4e", 0, 0, 0.2361], ["F", "8h", 0.2567, 0.2567, 0]], "relaxed_in": "r²SCAN+U (U = 2.3 eV on Co)", "starting_structure": "a calculated one from the Alexandria database"}, "values": {"mean_charges_e": {"Tl": 0.89, "Cu": 1.41, "Co": 1.55, "F": -0.79}, "mean_basin_volumes_Å3": {"Tl": 24.0, "Cu": 8.9, "Co": 9.1, "F": 12.4}}, "ground_state": {"method": "r²SCAN+U", "program": "our DFT code", "energy_above_hull_meV_per_atom": 18, "magnetic_order": "ferrimagnetic"}, "notes_on_the_results": {"notes": ["The remaining notes are on the crystal's structure and ground state.", "The crystal has moments on Cu, which has no U, and in our tests on such compounds the gap in r²SCAN+U was typically a third of HSE06's."]}, "run_times": {"this_property": ["Our DFT code, r²SCAN+U single point with Bader charges (10 atoms, 300 k-points, spin-polarised): 30 s on 16 vCPUs (Intel Xeon)."]}}